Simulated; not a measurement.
{"formula": "YFe3", "space_group": "R-3m", "property": "relaxed structure and ground state", "method": {"name": "RPBE", "program": "dft", "in_general": "The crystal is relaxed with density functional theory in a plane-wave PAW code, using RPBE, a GGA functional, with spin. DFT starts from a learned potential's guess (PET-MAD or PET-OMat) where that lies near the starting structure, and from the starting structure too where the guess goes far. A few collinear magnetic orders are tried wherever a moment survives, and the relaxation keeps the starting symmetry unless such an order lowers it. All this is at 0 K, for perfectly ordered crystals, without zero-point energy, spin–orbit coupling, a Hubbard U or long-range dispersion forces."}, "values": {"volume_Å3_per_atom": 15.91, "density_g_per_cm3": 6.69, "formation_energy_eV_per_atom": -0.064, "band_gap_eV": 0.0, "magnetic_order": "ferromagnetic", "net_spin_moment_μB_per_formula_unit": 6.06, "largest_atomic_spin_moment_μB": 2.42}, "structure": {"cell": {"a": 5.187, "c": 24.584}, "sites": [["Y", "3a", 0, 0, 0], ["Y", "6c", 0, 0, 0.142], ["Fe", "3b", 0, 0, 0.5], ["Fe", "6c", 0, 0, 0.3327], ["Fe", "18h", 0.1658, 0.8342, 0.4142]], "relaxed_in": "RPBE", "starting_structure": "a calculated one from the Materials Project", "before_relaxation": {"space_group": "R-3m", "cell": {"a": 5.147, "c": 24.315}, "sites": [["Y", "3a", 0, 0, 0], ["Y", "6c", 0, 0, 0.142], ["Fe", "3b", 0, 0, 0.5], ["Fe", "6c", 0, 0, 0.3326], ["Fe", "18h", 0.166, 0.834, 0.4143]]}}, "notes_on_the_results": {"notes": ["Relaxed YFe₃: space group R-3m, 12 atoms in the primitive cell, 15.91 Å³ per atom, 6.69 g/cm³", "Neighbours: Y1 has 18 Fe (6 at 2.99 and 12 at 3.27 Å) and 2 Y at 3.49 Å. Y2 has 12 Fe (6 at 3.00, 3 at 3.06 and 3 at 3.10 Å) and 4 Y (3 at 3.23 and 1 at 3.49 Å). Fe1 has 6 Fe at 2.58 Å and 6 Y at 3.06 Å [icosahedron]. Fe2 has 9 Fe (3 at 2.48, 3 at 2.50 and 3 at 2.99 Å) and 3 Y at 2.99 Å. Fe3 has 7 Fe at 2.48 to 2.61 Å and 5 Y (2 at 3.00, 1 at 3.10 and 2 at 3.27 Å) [icosahedron].", "Formation energy: −0.064 eV per atom, from hcp Y (space group P6_3/mmc) and ferromagnetic bcc Fe (space group Im-3m).", "Magnetism: ferromagnetic, with a net moment of 6.06 μB per formula unit (μ₀M = 1.110 T). The moments within atomic spheres, whose radii are about 0.4 of each atom's shortest bond and so grow with it, are Y1 −0.28, Y2 −0.38, Fe1 2.16, Fe2 2.42, Fe3 2.33 μB. The opposed moments on Y are too small to count in the order's name, and over 0.5 μB they would make it ferrimagnetic.", "This is the lowest state found from 20 collinear starts. On the structure relaxed from parallel spins, rougher runs with fewer k-points give the states these energies in meV per Fe, by the share of pairs that are opposed: parallel, 0; none of Fe2–Fe3 at 2.48 Å, all at 2.50 Å and none of Fe1–Fe3 at 2.58 Å, +63; all of Fe2–Fe3 at 2.48 Å, none at 2.50 Å and none of Fe1–Fe3 at 2.58 Å, +71. With each relaxed and with the full k-points, the best other state lies 56 meV per Fe higher. The list leaves out further states, from +92 up.", "Band gap (RPBE): none, so it is a metal. The density of states at the Fermi level, averaged over about 0.1 eV, is 0.80 per eV per atom. Its spin polarisation is 41%, in favour of the minority spin."]}, "run_times": {"this_calculation": ["RPBE single point, 5 runs (spin-polarised): from 7 s (12 atoms, 64 k-points) to 3.0 min (12 atoms, 196 k-points, light settings) on 4 vCPUs (AMD EPYC), summing to 4.6 min.", "RPBE single point, 2 runs (spin-polarised, light settings): 57 s (24 atoms, 98 k-points) and 93 s (12 atoms, 196 k-points) on 16 vCPUs (AMD EPYC).", "RPBE relaxation, 4 runs (spin-polarised): from 9 s (12 atoms, 196 k-points, 6 steps) to 25 s (24 atoms, 98 k-points, 5 steps) on 16 vCPUs, summing to 74 s.", "RPBE single point, 14 runs: from 10 s (12 atoms, 196 k-points, light settings) to 25 s (12 atoms, 500 k-points, spin-polarised) on 4 vCPUs (AMD EPYC), summing to 4.2 min.", "RPBE single point, 3 runs (spin-polarised): from 16 s (24 atoms, 256 k-points) to 18 s (12 atoms, 196 k-points, light settings) on 16 vCPUs (AMD EPYC), summing to 50 s.", "RPBE single point, with its SCF unconverged, 2 runs (spin-polarised, light settings): 1.8 min (24 atoms, 98 k-points) and 5.2 min (12 atoms, 196 k-points) on 4 vCPUs (AMD EPYC).", "RPBE single point with band energies (12 atoms, 500 k-points, bands at 150 k-points, spin-polarised): 25 s on 16 vCPUs (Intel Xeon).", "Together these used 2.4 vCPU-hours."]}}